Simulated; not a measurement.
{"formula": "AlN", "crystal": "AlN", "space_group": "P6_3mc", "property": "how much a point defect lowers the lattice thermal conductivity", "of": {"defect": "Ti on Al's site", "site": "2b (0.3333, 0.6667, 0.0017)", "charge": 0, "unpaired_electrons": 1, "guest's_distance_from_that_site_in_r²SCAN_Å": 0.12, "masses_amu": {"Ti": 47.9, "Al": 27.0}, "1e20_per_cm3_as_percent_of_the_atoms": 0.1}, "series": ["Defects on Al's site in AlN, at a charge of 0, as scatterers of heat", "Ti on Al's site in AlN, at each charge, as a scatterer of heat", "Ti on Al's site in different crystals, at a charge of 0, as a scatterer of heat"], "method": {"programs": "VASP 6.6.1 for the forces, phono3py 4.13 for three-phonon scattering and the Boltzmann equation, FourPhonon 1.3 for four-phonon scattering, and our own scripts for the sum over the three lowest branches, isotope scattering (by Tamura's formula), relaxations, force constants and T-matrix", "steps": ["The defect's spin and starting structure were taken from a separate search of ours in VASP, among several structures. By that search's energies in r²SCAN, set against HSE06's band edges, this is its stable charge for Fermi levels from 3.88 to 5 eV above the valence-band top, in a gap of 5.6 eV.", "It was relaxed in r²SCAN in supercells of 72 and 192 sites, and from r²SCAN's structure in HSE06 and in PBEsol in 72, each at that method's own lattice constants, with its spin held. Since one k-point can distort a defect in the small supercell, r²SCAN relaxed it there with 3 symmetric ones, and the force that one alone then leaves was taken out of the other two methods' relaxations. Its distances and stretching constants are given for the large supercell in r²SCAN, and for the small one in the other two. ", "In each of those, force constants were calculated for the guest and its first neighbours, and for any far-moved or spin-bearing atoms and their neighbours, by moves of ±0.02 Å, with symmetry used for equivalent atoms. In r²SCAN's small supercell that was done for the nearest 18 atoms, out to about the second neighbours, and every method takes the outer ones' part from there. HSE06 and PBEsol take the change from the small supercell to the large one from r²SCAN. Further out, to about 9 Å, the change in the force constants comes from the defect's strain and the pure crystal's third-order constants.", "Each phonon's rate of scattering is the T-matrix's, which holds to all orders for one defect in an endless crystal (after Mingo and others, 2010). It's averaged over the defect's orientations, multiplied by the concentration, and added to the phonon's other rates. A rate that is given for a frequency is a weighted mean over the phonons within about 12% of it, each scaled to it as the fourth power (or within about 20% and as the square, for the pure crystal's). So near a sharp resonance it can be far from the rate at that very frequency. Mass and bonds interfere, so their separate parts don't add up to the whole. A resonance here is a frequency at which one scattering channel's phase shift rises through an odd multiple of π/2, where that channel scatters as strongly as it can. It may be sharp or very broad, and is counted only if the shift goes on by at least 0.1π before it falls back. The shifts are found with the crystal's spectrum smoothed over about 0.2% of its highest frequency, so a resonance that needs a sharper feature of that spectrum, such as a flat band's edge, isn't counted. In 200 tests on coarser grids of frequencies and wavevectors, 96% gave the same result within 3%. In the others the lowest resonance moved by up to 60%, or was found on only one grid.", "The pure crystal was relaxed in each method, at 0 K and with no thermal expansion. HSE06's was relaxed in r²SCAN with the hybrid's change in the forces and stress added, as found in a supercell of 72 atoms.", "Its harmonic force constants come from moving each atom by ±0.02 Å, in r²SCAN in a supercell of 192 atoms. HSE06's and PBEsol's are those, plus the method's own difference from r²SCAN in 72 atoms. Each supercell has one k-point, away from Γ, and a cutoff of 420 eV. The dipoles' long-range part has VASP's Born charges in PBEsol, and the electronic permittivity in r²SCAN from our DFT code. It's multiplied by 1.01 in HSE06 and 0.92 in PBEsol, as fitted to their distant force constants.", "Its third- and fourth-order constants were fitted to the forces in small, randomly shaken supercells, in r²SCAN and in PBEsol. HSE06 has no fit of its own. It takes r²SCAN's, with the third order multiplied by 0.99, the ratio of the two methods' cubic forces in one shaken supercell.", "The conductivity is the lattice's alone, with three-phonon, four-phonon and natural isotope scattering, and is a mean over directions unless one is named. Relaxation times were summed over a mesh of 10,625 wavevectors, except in the three lowest branches, which our own script summed over 6,000 distinct ones that crowd towards Γ. There the three- and four-phonon rates are interpolated, with the three-phonon ones near Γ calculated on meshes two and four times as fine. For longer waves than were calculated, both are taken to fall as the square of the frequency. What the full solution of the Boltzmann equation adds to the relaxation times' result was taken from a mesh of 2,025 wavevectors, and the tunnelling between branches was added."], "known_error": "This method missed our pass mark against measurements at 300 K. For 11 impurities that give few free carriers, r²SCAN's added thermal resistivity is typically off by a factor of 1.6, either way, where the mark was 1.5. The worst three are off by 2.5 to 3, and the conductivity itself typically by 22%. Of 21 pairs of their samples that differ clearly, 15 are in the right order. A twelfth impurity gave no result. The change in the force constants is cut off beyond the nearest atoms, in every method alike. Against r²SCAN's own forces for a frozen sound wave, on ten dopants, that put the bonds' part of the scattering off by about 10% in the middle of the acoustic band, and by a typical factor of 1.5 (2.7 at worst) at the lowest frequencies tested, either way. Against published calculations of 12 defects, r²SCAN's added resistivity is within 40% for nine. For three shallow dopants it's about two to four times smaller than theirs, which we haven't explained."}, "results": {"r²SCAN": {"mean_conductivity_at_300_K_W_per_m_K": {"pure": 339, "1e17 per cm³": 338, "1e18 per cm³": 330, "1e19 per cm³": 280, "1e20 per cm³": 159, "1e21 per cm³": 56.1}, "defects_per_cm3_that_lower_it_by": {"a tenth": 4.7e+18, "half": 8.3e+19}, "with_1e20_defects_per_cm3": {"fall_at_300_K_percent": 53, "added_thermal_resistivity_at_300_K_m_K_per_kW": 3.4, "conductivity_at_300_K_with_part_of_the_scattering_W_per_m_K": {"the change of mass alone": 253, "the change of the bonds alone": 185}, "other_conductivities_W_per_m_K": {"across c, at 300 K": {"pure": 347, "with_defects": 158}, "along c, at 300 K": {"pure": 324, "with_defects": 159}, "at 200 K": {"pure": 724, "with_defects": 229}, "at 400 K": {"pure": 219, "with_defects": 123}, "at 600 K": {"pure": 129, "with_defects": 85.9}, "with boundaries that limit free paths to 20 nm, at 300 K": {"pure": 36.8, "with_defects": 30.2}, "with boundaries that limit free paths to 100 nm, at 300 K": {"pure": 103, "with_defects": 63.9}, "with boundaries that limit free paths to 1000 nm, at 300 K": {"pure": 227, "with_defects": 104}}, "below_which_half_of_the_heat_is_carried_by_relaxation_times_at_300_K": {"frequency_THz": {"pure": 5.4}, "free_path_nm": {"pure": 280}}, "mean_scattering_rates_of_phonons_at_300_K_per_ns": {"2 THz": {"by_the_defects": 0.84, "by_their_mass_alone": 0.073, "by_their_bonds_alone": 0.63, "in_the_pure_crystal": 3.2}, "3 THz": {"by_the_defects": 7.9, "by_their_mass_alone": 0.43, "by_their_bonds_alone": 4.0, "in_the_pure_crystal": 7.0}, "4 THz": {"by_the_defects": 130, "by_their_mass_alone": 1.7, "by_their_bonds_alone": 22, "in_the_pure_crystal": 13}, "6 THz": {"by_the_defects": 110, "by_their_mass_alone": 21, "by_their_bonds_alone": 140, "in_the_pure_crystal": 32}, "8 THz": {"by_the_defects": 78, "by_their_mass_alone": 42, "by_their_bonds_alone": 69, "in_the_pure_crystal": 63}, "12 THz": {"by_the_defects": 63, "by_their_mass_alone": 32, "by_their_bonds_alone": 42, "in_the_pure_crystal": 150}}}, "lowest_resonance": {"frequency_THz": 4.4}, "the_guest's_neighbours": [{"to": "1 N", "distance_Å": 1.96, "stretching_constant_eV_per_Å2": 11.0}, {"to": "2 N", "distance_Å": 2.0, "stretching_constant_eV_per_Å2": 7.7}, {"to": "1 N", "distance_Å": 2.07, "stretching_constant_eV_per_Å2": 7.0}], "Al's_neighbours_in_the_pure_crystal": [{"to": "3 N", "distance_Å": 1.89, "stretching_constant_eV_per_Å2": 9.0}, {"to": "1 N", "distance_Å": 1.9, "stretching_constant_eV_per_Å2": 8.2}], "principal_stiffnesses_against_moving_that_atom_alone_eV_per_Å2": {"Ti": [13.3, 14.0, 26.8], "Al in the pure crystal": [20.8, 23.0, 23.0]}}, "HSE06": {"mean_conductivity_at_300_K_W_per_m_K": {"pure": 334, "1e17 per cm³": 333, "1e18 per cm³": 325, "1e19 per cm³": 276, "1e20 per cm³": 157, "1e21 per cm³": 55.2}, "defects_per_cm3_that_lower_it_by": {"a tenth": 4.5e+18, "half": 8.3e+19}, "with_1e20_defects_per_cm3": {"fall_at_300_K_percent": 53, "added_thermal_resistivity_at_300_K_m_K_per_kW": 3.4, "conductivity_at_300_K_with_part_of_the_scattering_W_per_m_K": {"the change of mass alone": 251, "the change of the bonds alone": 182}, "other_conductivities_W_per_m_K": {"across c, at 300 K": {"pure": 342, "with_defects": 155}, "along c, at 300 K": {"pure": 320, "with_defects": 159}, "at 200 K": {"pure": 712, "with_defects": 224}, "at 400 K": {"pure": 216, "with_defects": 122}, "at 600 K": {"pure": 127, "with_defects": 84.9}, "with boundaries that limit free paths to 20 nm, at 300 K": {"pure": 36.8, "with_defects": 30.3}, "with boundaries that limit free paths to 100 nm, at 300 K": {"pure": 102, "with_defects": 64.3}, "with boundaries that limit free paths to 1000 nm, at 300 K": {"pure": 224, "with_defects": 104}}, "below_which_half_of_the_heat_is_carried_by_relaxation_times_at_300_K": {"frequency_THz": {"pure": 5.3}, "free_path_nm": {"pure": 280}}, "mean_scattering_rates_of_phonons_at_300_K_per_ns": {"2 THz": {"by_the_defects": 0.99, "by_their_mass_alone": 0.075, "by_their_bonds_alone": 0.74, "in_the_pure_crystal": 3.3}, "3 THz": {"by_the_defects": 9.9, "by_their_mass_alone": 0.44, "by_their_bonds_alone": 4.9, "in_the_pure_crystal": 7.1}, "4 THz": {"by_the_defects": 150, "by_their_mass_alone": 1.7, "by_their_bonds_alone": 29, "in_the_pure_crystal": 14}, "6 THz": {"by_the_defects": 110, "by_their_mass_alone": 22, "by_their_bonds_alone": 130, "in_the_pure_crystal": 32}, "8 THz": {"by_the_defects": 76, "by_their_mass_alone": 41, "by_their_bonds_alone": 66, "in_the_pure_crystal": 65}, "12 THz": {"by_the_defects": 58, "by_their_mass_alone": 32, "by_their_bonds_alone": 36, "in_the_pure_crystal": 150}}}, "lowest_resonance": {"frequency_THz": 4.3}, "the_guest's_neighbours": [{"to": "1 N", "distance_Å": 1.95, "stretching_constant_eV_per_Å2": 10.9}, {"to": "2 N", "distance_Å": 1.99, "stretching_constant_eV_per_Å2": 7.9}, {"to": "1 N", "distance_Å": 2.06, "stretching_constant_eV_per_Å2": 7.0}], "Al's_neighbours_in_the_pure_crystal": [{"to": "3 N", "distance_Å": 1.89, "stretching_constant_eV_per_Å2": 8.8}, {"to": "1 N", "distance_Å": 1.9, "stretching_constant_eV_per_Å2": 7.9}], "principal_stiffnesses_against_moving_that_atom_alone_eV_per_Å2": {"Ti": [13.8, 14.2, 26.6], "Al in the pure crystal": [20.6, 22.8, 22.8]}}, "PBEsol": {"mean_conductivity_at_300_K_W_per_m_K": {"pure": 308, "1e17 per cm³": 307, "1e18 per cm³": 300, "1e19 per cm³": 254, "1e20 per cm³": 139, "1e21 per cm³": 47.9}, "defects_per_cm3_that_lower_it_by": {"a tenth": 4.5e+18, "half": 7.6e+19}, "with_1e20_defects_per_cm3": {"fall_at_300_K_percent": 55, "added_thermal_resistivity_at_300_K_m_K_per_kW": 3.9, "conductivity_at_300_K_with_part_of_the_scattering_W_per_m_K": {"the change of mass alone": 232, "the change of the bonds alone": 162}, "other_conductivities_W_per_m_K": {"across c, at 300 K": {"pure": 314, "with_defects": 139}, "along c, at 300 K": {"pure": 297, "with_defects": 141}, "at 200 K": {"pure": 644, "with_defects": 194}, "at 400 K": {"pure": 201, "with_defects": 110}, "at 600 K": {"pure": 118, "with_defects": 77.6}, "with boundaries that limit free paths to 20 nm, at 300 K": {"pure": 35.5, "with_defects": 29.2}, "with boundaries that limit free paths to 100 nm, at 300 K": {"pure": 97.6, "with_defects": 61.0}, "with boundaries that limit free paths to 1000 nm, at 300 K": {"pure": 211, "with_defects": 96.4}}, "below_which_half_of_the_heat_is_carried_by_relaxation_times_at_300_K": {"frequency_THz": {"pure": 5.2}, "free_path_nm": {"pure": 260}}, "mean_scattering_rates_of_phonons_at_300_K_per_ns": {"2 THz": {"by_the_defects": 1.4, "by_their_mass_alone": 0.087, "by_their_bonds_alone": 0.94, "in_the_pure_crystal": 3.7}, "3 THz": {"by_the_defects": 38, "by_their_mass_alone": 0.51, "by_their_bonds_alone": 8.5, "in_the_pure_crystal": 7.8}, "4 THz": {"by_the_defects": 100, "by_their_mass_alone": 2.1, "by_their_bonds_alone": 120, "in_the_pure_crystal": 15}, "6 THz": {"by_the_defects": 100, "by_their_mass_alone": 30, "by_their_bonds_alone": 99, "in_the_pure_crystal": 36}, "8 THz": {"by_the_defects": 77, "by_their_mass_alone": 35, "by_their_bonds_alone": 64, "in_the_pure_crystal": 70}, "12 THz": {"by_the_defects": 63, "by_their_mass_alone": 28, "by_their_bonds_alone": 46, "in_the_pure_crystal": 180}}}, "lowest_resonance": {"frequency_THz": 3.5}, "the_guest's_neighbours": [{"to": "1 N", "distance_Å": 1.93, "stretching_constant_eV_per_Å2": 11.9}, {"to": "2 N", "distance_Å": 1.99, "stretching_constant_eV_per_Å2": 7.2}, {"to": "1 N", "distance_Å": 2.06, "stretching_constant_eV_per_Å2": 6.9}], "Al's_neighbours_in_the_pure_crystal": [{"to": "3 N", "distance_Å": 1.89, "stretching_constant_eV_per_Å2": 8.8}, {"to": "1 N", "distance_Å": 1.9, "stretching_constant_eV_per_Å2": 7.9}], "principal_stiffnesses_against_moving_that_atom_alone_eV_per_Å2": {"Ti": [10.8, 14.4, 26.1], "Al in the pure crystal": [19.6, 21.8, 21.8]}}}, "agreement": "At 300 K, 1e20 of these defects per cm³ lower the mean conductivity by 53% in r²SCAN, 53% in HSE06 and 55% in PBEsol. So the methods agree closely on the added resistivity, whose largest value is 1.17 times the smallest. Beside that of the Al that it replaces, the guest's mean stiffness is 19% lower in r²SCAN, 18% lower in HSE06 and 19% lower in PBEsol. In every method the change of the bonds alone scatters more than that of mass. The lowest resonance is at 4.4 THz in r²SCAN, 4.3 THz in HSE06 and 3.5 THz in PBEsol.", "structure": {"host": {"cell_in_Å": {"r²SCAN": {"a": 3.105, "c": 4.976}, "HSE06": {"a": 3.104, "c": 4.975}, "PBEsol": {"a": 3.113, "c": 4.982}}, "sites_in_r²SCAN": [["Al", "2b", 0.3333, 0.6667, 0.0017], ["N", "2b", 0.3333, 0.6667, 0.3833]], "starting_structure": "a measured one from the Crystallography Open Database"}, "the_guest's_place_in_r²SCAN_as_fractions_of_the_cell": [0.32, 0.659, 0.979], "nearby_atoms_in_r²SCAN_in_Å_from_the_guest_with_x_along_a_and_y_in_the_plane_of_a_and_b": [["Ti", 0.0, 0.0, 0.0], ["N", -1.64, -0.94, -0.5], ["N", 1.7, -0.92, -0.52], ["N", 0.05, 1.94, -0.52], ["N", 0.01, 0.01, 2.07], ["N", 0.03, 0.02, -2.91], ["Al", -1.55, -0.89, -2.4], ["Al", 1.62, -0.89, -2.39], ["Al", 0.03, 1.85, -2.39], ["Al", -3.12, 0.02, 0.12], ["Al", -1.54, -2.71, 0.12], ["Al", -1.52, 2.73, 0.12], ["Al", 1.6, -2.68, 0.12], ["Al", -1.53, -0.88, 2.62], ["Al", 1.58, -0.88, 2.6], ["Al", 0.02, 1.81, 2.6], ["Al", 3.17, 0.02, 0.12], ["Al", 1.6, 2.74, 0.12]]}, "notes": {"on all the methods": ["These values are for this defect alone, spread at random, with no clusters or precipitates. The higher concentrations may be far more than the crystal can dissolve.", "Scattering by the defect's spin, or by its hopping between equivalent distortions, is left out.", "Spin–orbit coupling is left out.", "In r²SCAN, the added resistivity at 1e20 per cm³ changes by 1.8% without the finest mesh of wavevectors, by relaxation times, and by 3% if the second neighbours' own force constants come from the strain alone.", "The pure crystal's own force constants and scattering rates were calculated once beforehand, in 203 core-hours, which the runs below leave out."], "on HSE06": ["So these values are from a second study, with LMAXFOCKAE = 4 and PRECFOCK = Normal, which passes our test. The pure crystal's runs have our usual settings."], "on PBEsol": ["Its highest filled level lies only 0.16 eV below the lowest empty one of that spin. The force constants are sensitive to that gap, and phonons may also scatter by exciting the electrons, which is left out."]}, "run_times": ["r²SCAN relaxation in VASP, 2 runs (72 to 192 atoms): 1,178 to 1,729 s each on 32 vCPUs (AMD EPYC, Intel Xeon).", "r²SCAN relaxation in VASP (72 atoms): 122 s on 16 vCPUs (Intel Xeon).", "r²SCAN force constants in VASP, 3 runs (72 atoms): 892 to 4,002 s each on 16 vCPUs (AMD EPYC, Intel Xeon).", "the change in the force constants, and the supercell's stability, 4 runs: 2 s each on 4 vCPUs (AMD EPYC, Intel Xeon).", "r²SCAN force constants in VASP, 4 runs (192 atoms): 2,080 to 2,550 s each on 32 vCPUs (AMD EPYC, Intel Xeon).", "the T-matrix, and the Boltzmann equation in phono3py, 3 runs: 218 to 290 s each on 16 vCPUs (AMD EPYC, Intel Xeon).", "the scattering's phase shifts, for any resonances, 3 runs: 56 to 88 s each on 16 vCPUs (AMD EPYC).", "HSE06 relaxation in VASP, 3 runs (72 atoms): 1,528 to 4,054 s each on 16 vCPUs (AMD EPYC, Intel Xeon).", "HSE06 single point, with the orbitals' phases, in VASP (72 atoms): 2,853 s on 16 vCPUs (Intel Xeon).", "HSE06 single point, with the orbitals' phases, in VASP (72 atoms): 441 s on 32 vCPUs (Intel Xeon).", "HSE06 force constants in VASP, 2 runs (72 atoms): 8,995 to 17,710 s each on 16 vCPUs (AMD EPYC, Intel Xeon).", "PBEsol relaxation in VASP (72 atoms): 175 s on 16 vCPUs (Intel Xeon).", "PBEsol force constants in VASP (72 atoms): 987 s on 16 vCPUs (Intel Xeon)."]}